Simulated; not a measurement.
{"formula": "MgPdCu", "space_group": "Cm", "property": "orbital make-up of the electronic states", "method": {"name": "r²SCAN, with Löwdin's projections of the states", "program": "our DFT code", "known_error": "In our tests on 61 crystals, our DFT code and VASP agreed within 0.05 eV on a centre and 1 point on a share nine times in ten, but another choice of orbitals often changes a share by 10 to 60% of itself, and typically moves a centre by 0.1 eV, or by 0.3 for an early metal's d and 0.7 for a metal's p."}, "notes": ["Our DFT code projects the states on free atoms' orbitals, made orthogonal by Löwdin's method, and our own script averages over energy, so counts and shares are approximate.", "A shell's centre is the mean energy of the middle 80% of its filled states, over all its element's atoms, and its marks are the means around their 10% and 90% points. Its count includes its share of the bonds, so a formally empty shell has one too.", "Energies are from the Fermi level, and states are counted down to −12 eV. A shell may have gaps between its marks, so its centre is a mean and needn't be a level. Weight in a distant band can pull a mark far out, and the centre too.", "Densities of states are of both spins, and are converged to about 5%, except beside narrow peaks and in dips. Those at the Fermi level are averaged over about 0.1 eV, so beside a steep edge they take in its tail."], "caution": "Some of these results are doubtful; see the notes after them.", "values": {"filled_shells": {"Pd 4d": {"electrons_per_atom": 9.6, "centre_eV": -3.23, "lower_mark_eV": -4.7, "upper_mark_eV": -1.8}, "Cu 3d": {"electrons_per_atom": 9.8, "centre_eV": -2.88, "lower_mark_eV": -4.1, "upper_mark_eV": -1.8}}, "states_at_the_fermi_level_per_eV_per_atom": 0.23, "mean_states_per_eV_per_atom_in_ranges_from_the_fermi_level": {"−1.5 to 0 eV": 0.35, "−0.3 to 0 eV": 0.25, "0 to 0.3 eV": 0.23, "0 to 1.5 eV": 0.29}, "shares_at_the_fermi_level_percent": {"Pd 4d": 15, "Cu 3d": 9, "the rest": 76}, "states_at_the_fermi_level_per_eV_per_atom_of_its_element": {"Pd 4d": 0.11, "Cu 3d": 0.062}}, "structure": {"cell": {"a": 8.32, "b": 3.975, "c": 5.398, "beta": 105.09}, "sites": [["Mg", "2a", 0, 0, 0], ["Mg", "2a", 0.306, 0, 0.6361], ["Pd", "2a", 0.3335, 0, 0.1591], ["Pd", "2a", 0.6447, 0, 0.8028], ["Cu", "2a", 0.6598, 0, 0.3159], ["Cu", "2a", 0.98, 0, 0.4769]], "relaxed_in": "r²SCAN", "starting_structure": "a calculated one from the Open Quantum Materials Database"}, "ground_state": {"method": "r²SCAN", "program": "our DFT code", "energy_above_hull_meV_per_atom": 82, "magnetic_order": "none"}, "notes_on_the_results": {"notes": ["Within 1.5 eV of the Fermi level the density of states, per eV and atom and averaged over about 0.1 eV, is highest (0.80) at the lower end of that range. Within 1.5 eV of the Fermi level it is lowest (0.23) at +0.15 eV.", "The rest of the states lies in shells that aren't named, such as most elements' outer s, or in no orbital, as between the atoms. At the Fermi level it is so large that the named shells are a poor description. Most metals' empty p shells aren't projected on, so their neighbours' counts and shares take in part of that weight."]}, "run_times": {"this_property": ["Our DFT code, r²SCAN single point with density of states (6 atoms, 700 k-points, 4,212-point k-mesh for the density of states): 41 s on 16 vCPUs (AMD EPYC)."]}}